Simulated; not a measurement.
{"formula": "NbVRh2", "space_group": "P4/mmm", "property": "altermagnetism and spin splitting", "method": {"name": "r²SCAN", "program": "dft", "known_error": "Its classing of a given order agreed with a second analysis for all 137 antiferromagnets in our tests, so it is as sure as the calculated order and structure."}, "notes": ["The remaining notes are on the crystal's structure and ground state.", "r²SCAN can give a metal moments that are too large, or that the real one lacks, and can choose the wrong order."], "caution": "The crystal's structure or ground state is in some doubt; see the notes after the results.", "structure": {"cell": {"a": 2.822, "c": 7.334}, "sites": [["Nb", "1a", 0, 0, 0], ["V", "1b", 0, 0, 0.5], ["Rh", "2h", 0.5, 0.5, 0.2741]], "relaxed_in": "r²SCAN", "starting_structure": "a calculated one from the Alexandria database"}, "values": {"is_altermagnet": false, "largest_spin_moment_within_a_sphere_μB": 1.01}, "ground_state": {"method": "r²SCAN", "program": "dft", "energy_above_hull_meV_per_atom": 11, "magnetic_order": "antiferromagnetic"}, "notes_on_the_results": {"notes": ["In the calculated order, spins are opposed in 1/4 of the V–V pairs at 2.82 Å and in half at 3.99 Å. The real crystal's pattern can be another.", "It isn't an altermagnet, since a translation takes one spin's atoms to the other's, which makes the two spins' bands the same at every k-point. None of the orders that were searched is one.", "The remaining notes are on the crystal's structure and ground state.", "In its magnetic order, a distortion shifts atoms by up to 0.05 Å, which is averaged out in the structure that is given."]}}